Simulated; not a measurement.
{"formula": "EuHf(BO3)2", "space_group": "R-3", "property": "relaxed structure and formation energy", "method": {"name": "r²SCAN", "program": "dft", "known_error": "On oxides and halides in our tests, it missed measured formation enthalpies by 0.07 eV per atom and volumes by 1% on average. Its competing phases and elements may have used any of our builds. Put on one zero, their energies agreed within 0.13 meV per atom in nine of ten, but about one magnetic run in fifty ended in another state."}, "notes": ["A learned potential took the relaxation's first steps, and DFT finished it. No distortion of lower symmetry was looked for, except any that an order of spins or orbitals brings, so the crystal may be unstable against one.", "The values with spin–orbit coupling rest on a further run, with no atom moved and the spins started along c. All the others leave it out.", "The hull is built from a list of measured and predicted phases of these elements, in the same method. Most of those were relaxed by a learned potential and then loosely by DFT, which in a few left the potential's cell as it was.", "In our tests the cohesive energies of 22 transition metals missed by 0.4 eV per atom on average, and a compound carries its elements' errors in proportion.", "r²SCAN can make the volume of a compound of divalent Eu 5% too small.", "With spin–orbit coupling a gap in r²SCAN is usually too narrow, so it needn't be nearer the real one than the gap without.", "r²SCAN can choose the wrong magnetic order, or give one to a crystal that really has none."], "caution": "Some of these results are doubtful; see the notes after them.", "structure": {"cell": {"a": 5.032, "c": 16.551}, "sites": [["Eu", "3a", 0, 0, 0], ["Hf", "3b", 0, 0, 0.5], ["B", "6c", 0, 0, 0.2398], ["O", "18f", 0.0363, 0.4263, 0.9077]], "relaxed_in": "r²SCAN", "before_relaxation": {"source": "a calculated one from the Open Quantum Materials Database", "space_group": "R-3", "cell": {"a": 4.97, "c": 16.052}, "sites": [["Eu", "3a", 0, 0, 0], ["Hf", "3b", 0, 0, 0.5], ["B", "6c", 0, 0, 0.2421], ["O", "18f", 0.0356, 0.4159, 0.9099]]}}, "values": {"formation_energy_eV_per_atom": -3.164, "energy_above_hull_meV_per_atom": 0, "cohesive_energy_eV_per_atom": 6.96, "band_gap_eV": 1.2, "gap_is_direct": true, "least_direct_gap_eV": 1.2, "density_g_per_cm3": 6.15, "volume_Å3_per_atom": 12.1, "magnetic_order": "ferromagnetic", "kind_of_order_is_decided_in_this_method": false, "net_moment_μB_per_formula_unit": 7.0, "formation_energy_with_spin_orbit_eV_per_atom": -3.161, "band_gap_with_spin_orbit_eV": 0.93, "dimensions_of_bonding": 3, "is_polar": false, "nearest_neighbours_Å": {"B–O": 1.37, "Hf–O": 2.08, "Eu–O": 2.56}, "neighbours": {"Eu": "6 O at 2.56 Å [EuO₆ octahedron; 6 more O at 3.35 Å]", "Hf": "6 O at 2.08 Å [HfO₆ octahedron]", "B": "3 O at 1.37 Å", "O": "1 B at 1.37 Å, 1 Hf at 2.08 Å (B–O–Hf 130°) and 1 Eu at 2.56 Å"}, "lowest_mixture_of_other_formulas": [{"formula": "EuB4O7", "space_group": "Pmn2_1", "share_of_atoms": 0.451, "formation_energy_eV_per_atom": -2.792, "structure_is_from": "the Materials Project"}, {"formula": "HfO2", "space_group": "P2_1/c", "share_of_atoms": 0.3, "formation_energy_eV_per_atom": -3.802, "structure_is_from": "the Materials Project"}, {"formula": "Eu12O3(BO3)8", "space_group": "P-62m", "share_of_atoms": 0.239, "formation_energy_eV_per_atom": -3.142, "structure_is_by_analogy": true}, {"formula": "EuB6", "space_group": "Pm-3m", "share_of_atoms": 0.011, "formation_energy_eV_per_atom": -0.55, "structure_is_from": "the Materials Project"}], "energy_above_that_mixture_meV_per_atom": -9}, "notes_on_the_results": {"notes": ["The lowest orders that were compared lie within 1 meV per magnetic atom of each other, so in this method the crystal would order only below about 10 K, if at all, unless other pairs of spins couple more strongly.", "Through its 6 O, Eu shares corners with 6 Hf and 6 B. Through its 6 O, Hf shares corners with 6 Eu and 6 B. Through its 3 O, B shares corners with 3 Eu and 3 Hf.", "The formation energy is relative to distorted bcc Eu (antiferromagnetic in r²SCAN), hcp Hf, α-rhombohedral B and O₂ molecules.", "Another structure of this formula, one built by analogy with a form of BaHfB₂O₆, in space group R-3c, lies 2 meV per atom below the crystal, which counts as a tie, and has nearly the same volume.", "The magnetic order is undecided, since the lowest states are too close to rank with confidence.", "The gap depends on the order: in r²SCAN and on the same k-points, another state, with opposed spins and no net moment, has a gap that is 0.06 eV wider.", "The band gap is direct, at the zone-boundary point k = (0, 0.5, 1). Both edges of the gap belong to the majority spin. r²SCAN puts europium's filled 4f states too high, so the real gap may be much wider than r²SCAN's. Here k is in the reciprocal axes of the conventional cell."]}, "run_times": {"relaxation_and_ground_state": ["The learned potential PET-OMat, first guess at the structure, which DFT may not use (10 atoms): 7 s on 4 vCPUs (AMD EPYC).", "r²SCAN single point, 4 runs (spin-polarised): from 11 s (10 atoms, 4×4×4 k-mesh, light settings) to 17 s (10 atoms, 320 k-points) on 4 vCPUs (Intel Xeon), summing to 56 s.", "r²SCAN single point, 4 runs (spin-polarised): from 4 s (20 atoms, 32 k-points, light settings) to 13 s (20 atoms, 200 k-points) on 16 vCPUs, summing to 36 s.", "r²SCAN relaxation (10 atoms, 81 k-points, spin-polarised, 6 steps): 7 s on 16 vCPUs (Intel Xeon).", "r²SCAN single point with band energies, 2 runs (10 atoms, 400 k-points, spin-polarised): 11 s (bands at 90 k-points) and 11 s (bands at 7 k-points) on 16 vCPUs (Intel Xeon).", "r²SCAN single point with band energies (10 atoms, 4×4×4 k-mesh, bands at 11 k-points, spin-polarised): 14 s on 4 vCPUs (Intel Xeon).", "r²SCAN+SOC single point with band energies (10 atoms, 4×4×4 k-mesh, bands at 11 k-points): 16 s on 4 vCPUs (Intel Xeon).", "r²SCAN+SOC single point with band energies (10 atoms, 4×4×4 k-mesh, with a search for the band edges over many further k-points): 8 s on 16 vCPUs (Intel Xeon).", "Together these used 26 vCPU-minutes."]}}